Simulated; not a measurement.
{"formula": "La2Hf2O7", "space_group": "Fd-3m", "property": "the electronic and static permittivities, Born charges and optical vibrations at Γ", "method": {"name": "the dielectric response, starting from the crystal as relaxed in r²SCAN0", "program": "our DFT code", "run_in": "r²SCAN0", "by_quantity": ["birefringence: r²SCAN0, of the electrons alone, at long wavelengths; in size", "refractive index: r²SCAN0, of the electrons alone, at long wavelengths"], "in_general": "Perturbation theory gives the electronic permittivity and, except in most magnets, the Born charges. Where it can't take the ground state's functional, another stands in. Harmonic vibrations give the ions' part. Against measurements, r²SCAN's electronic permittivity was typically 5% off (HSE06's 2%), at worst 31% high or 66% low, and the top frequency 3%. Across 120 crystals, r²SCAN's static permittivity was typically 4% off below 20, and 21% above. Our DFT code gives the electrons' response and force constants. A repeat uses VASP. Our own scripts take slopes where runs give only forces or Berry phases, impose symmetry and sum rules, find the modes, and apply Gonze and Lee's formulas.", "caveats": ["Our DFT code calculated the response to a field and the vibrations at Γ by perturbation theory in r²SCAN0, for the relaxed crystal. The force constants come from a coarser k-mesh than usual, and are corrected by the change that r²SCAN shows between the two. The field's k-mesh was a little too coarse. So the response is corrected by two thirds of the change that r²SCAN shows from that mesh to a converged one, since HSE06's electronic permittivity changed by about that share in our tests.", "Those differ slightly, which adds to the error of any difference between the runs, and can by itself fail a check."]}, "values": {"electronic_permittivity": 3.89, "static_permittivity": 24.1, "refractive_index": 1.972, "birefringence": 0, "lowest_optical_vibration_at_Γ_in_cm⁻¹": 54, "highest_vibration_at_Γ_without_the_longitudinal_shift_in_cm⁻¹": 777, "highest_vibration_at_Γ_with_the_longitudinal_shift_in_cm⁻¹": 777}, "structure": {"origin_choice": 2, "cell": {"a": 10.739}, "sites": [["La", "16c", 0, 0, 0], ["Hf", "16d", 0.5, 0.5, 0.5], ["O", "8a", 0.125, 0.125, 0.125], ["O", "48f", 0.42, 0.125, 0.125]], "relaxed_in": "r²SCAN0", "starting_structure": "a calculated one from the Materials Project"}, "notes_on_the_results": {"notes": ["Our DFT code calculated the response to a field and the vibrations at Γ by perturbation theory in r²SCAN0, for the relaxed crystal. The force constants come from a coarser k-mesh than usual, and are corrected by the change that r²SCAN shows between the two. The field's k-mesh was a little too coarse. So the response is corrected by two thirds of the change that r²SCAN shows from that mesh to a converged one, since HSE06's electronic permittivity changed by about that share in our tests. Uncorrected, its mean is 3.84.", "Electronic permittivity ε∞, with the ions held: 3.89. Well below the gap and above the vibrations, the mean gives a refractive index of 1.972.", "Born charges in e, as means over directions: La +4.07, Hf +5.28 (principal values +4.65, +5.60 and +5.60), O1 −2.79, O2 −2.65 (principal values −3.66, −2.38 and −1.92).", "Static permittivity, with the ions free and the cell held: 24.1. Of the 20.2 that the ions add to the mean, 8.48 comes from the vibration at 301 cm⁻¹ (kinetic energy 57% O, 31% Hf and 12% La), 5.28 from that at 173 cm⁻¹ (62% Hf, 28% O and 11% La) and 3.41 from that at 138 cm⁻¹ (84% La). The lowest vibration that adds 0.1 or more is at 90 cm⁻¹ (48% Hf and 47% La), and adds 1.93. The polar vibrations' mean frequency, weighted by what each adds and taken over inverse squares, is 171 cm⁻¹.", "Optical vibrations at Γ, without the longitudinal shift, run from 54 to 777 cm⁻¹, and number 63. The lowest one's kinetic energy is 98% La, and the highest one's 100% O. With the field that a long polar wave brings, the polar vibrations reach 669 cm⁻¹ at most, so the highest frequency is still the 777 of one that isn't polar."]}, "run_times": {"this_calculation": ["Our DFT code, r²SCAN0 DFPT Γ-point phonons with their ground state (22 atoms, 16 k-points): 12 min on 16 vCPUs (AMD EPYC).", "Our DFT code, r²SCAN DFPT Γ-point phonons with their ground state, 2 runs (22 atoms): 20 s (16 k-points) and 22 s (3×3×3 k-mesh) on 16 vCPUs (AMD EPYC).", "Our DFT code, r²SCAN0 single point (22 atoms, 2×2×2 k-mesh): 10 s on 16 vCPUs (AMD EPYC).", "Our DFT code, r²SCAN0 DFPT permittivity and Born charges with their ground state (22 atoms, 2×2×2 k-mesh): 2.5 min on 16 vCPUs (Intel Xeon).", "Our DFT code, r²SCAN DFPT permittivity and Born charges with their ground state (22 atoms, 2×2×2 k-mesh): 93 s on 4 vCPUs (Intel Xeon).", "Our DFT code, r²SCAN DFPT permittivity and Born charges with their ground state (22 atoms, 3×3×3 k-mesh, further k-points of its own for the field's response): 12 s on 16 vCPUs (Intel Xeon).", "Together these used 4.2 vCPU-hours."]}}